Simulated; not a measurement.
{"formula": "Cs2WBr2Cl4", "space_group": "I4/mmm", "property": "band gap", "method": {"name": "HSE06, without phonons or spin–orbit coupling", "program": "dft", "known_error": "In our one test on a magnet of a 4d or 5d metal HSE06's gap was about 2 eV wider than the measured one, and in 44 magnetic insulators of 3d metals it missed by 0.7 eV on average."}, "notes": ["Whether the gap is direct is judged in the zone of the magnetic cell, which is twice as large as the crystal's primitive cell and folds its bands.", "Spin–orbit coupling, which is left out, may change this gap.", "An atomic sphere holds only a third to three quarters of a 4d or 5d ion's spin.", "The remaining notes are on the crystal's structure and ground state.", "The magnetic orders were compared without spin–orbit coupling, which is strong on W, and can change which is lowest.", "r²SCAN+U+rVV10 can choose the wrong magnetic order, or give one to a crystal that really has none."], "caution": "The crystal's structure or ground state is in some doubt; see the notes after the results.", "structure": {"cell": {"a": 7.325, "c": 10.472}, "sites": [["Cs", "4d", 0, 0.5, 0.25], ["W", "2a", 0, 0, 0], ["Br", "4e", 0, 0, 0.2475], ["Cl", "8h", 0.2304, 0.2304, 0]], "relaxed_in": "r²SCAN+U+rVV10 (U = 3 eV on W)", "starting_structure": "a calculated one from the Alexandria database"}, "values": {"band_gap_eV": 1.4, "gap_type": "direct", "least_direct_gap_eV": 1.4, "band_gap_with_spin_orbit_eV": null, "sizes_of_the_largest_moments_within_atomic_spheres_μB": {"W": 1.22}}, "ground_state": {"method": "r²SCAN+U+rVV10", "program": "dft", "energy_above_hull_meV_per_atom": 0, "band_gap_eV": 1.61, "band_gap_with_spin_orbit_eV": 1.49, "magnetic_order": "antiferromagnetic"}, "notes_on_the_results": {"notes": ["HSE06 with spin–orbit coupling isn't set up here for magnets. The change that the coupling makes in r²SCAN+U+rVV10 would leave a gap of 1.28 eV, but what it does to this partly filled shell there needn't hold in HSE06.", "The remaining notes are on the crystal's structure and ground state.", "The gap in r²SCAN+U+rVV10 may be too narrow, but a U on Mo or W can also open a gap in a crystal that is really a metal."]}, "run_times": {"this_property": ["HSE06 single point with band energies (18 atoms, 18 k-points, bands at 4 k-points, spin-polarised): 64 s on 16 vCPUs (Intel Xeon).", "HSE06 single point with band energies (18 atoms, 18 k-points, bands at 4 k-points, spin-polarised): 40 s on 32 vCPUs (Intel Xeon).", "PBEsol+U single point, 2 runs (18 atoms, 4 k-points, spin-polarised): 8 to 9 s each on 4 vCPUs (Intel Xeon).", "PBEsol+U search for the lowest filling of the orbitals (18 atoms, 4 k-points, spin-polarised, light settings): 37 s on 4 vCPUs (Intel Xeon).", "Together these used 42 vCPU-minutes."]}}